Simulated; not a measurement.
{"formula": "B2O3", "space_group": "P3_121", "property": "Seebeck coefficient against doping and temperature", "of": {"carriers": "electrons"}, "method": {"name": "Boltzmann equation at a constant relaxation time, on r²SCAN's bands with spin–orbit coupling", "program": "The DFT code and BoltzTraP2 26.3.1", "known_error": "In our only tests with gaps over 1 eV in r²SCAN, on three oxides and TiCoSb, whose gaps reach 2.2 eV, it fell short of all 14 measured coefficients, typically by a third. Our checks add no k-points between the lines that a note describes, so a value can occasionally be off by several times what they show, above all where many bands cross near an edge, as in a supercell."}, "notes": ["Each mass is that of one parabolic band with as many electrons and the same conductivity or Seebeck coefficient.", "The values without an axis are for grains of all orientations side by side.", "While one sign of carrier conducts, the coefficient depends on how the relaxation time changes with energy, and not on its length. The second set of values has scattering in proportion to the density of states, which in doped crystals missed measurements by more, nearly always falling short, and sometimes had the wrong sign.", "Doping only moves the Fermi level in the static crystal's bands, which is crude at 10²¹ per cm³. Phonon drag and polarons are left out, and whether the crystal can be so doped or so heated isn't calculated.", "The remaining notes are on the crystal's structure and ground state.", "The gap in r²SCAN is typically 20 to 30% too narrow, by our tests."], "caution": "Some of these results are doubtful; see the notes after them.", "structure": {"cell": {"a": 4.346, "c": 8.398}, "sites": [["B", "6c", 0.1682, 0.3977, 0.8914], ["O", "3a", 0.8398, 0, "1/3"], ["O", "6c", 0.1431, 0.5454, 0.462]], "relaxed_in": "r²SCAN", "starting_structure": "a measured one from the Crystallography Open Database"}, "values": {"net_doping_per_cm3": [1e+18, 1e+19, 1e+20, 1e+21], "seebeck_coefficient_microvolt_per_K": {"300 K": [-642, -444, -252, -94], "600 K": [-734, -536, -339, -156], "900 K": [-784, -585, -388, -197]}, "seebeck_coefficient_with_scattering_by_density_of_states_microvolt_per_K": {"300 K": [-585, -387, -197, -66], "600 K": [-684, -486, -291, -120], "900 K": [-740, -541, -344, -160]}, "seebeck_coefficient_by_axis_microvolt_per_K": {"a": {"300 K": [-648, -451, -258, -99], "600 K": [-741, -543, -346, -161], "900 K": [-790, -591, -393, -202]}, "c": {"300 K": [-623, -426, -232, -75], "600 K": [-711, -512, -316, -136], "900 K": [-760, -562, -365, -176]}}, "conductivity_over_relaxation_time_1e18_per_ohm_m_s": {"300 K": [0.013, 0.13, 1.2, 11], "600 K": [0.011, 0.11, 1.1, 10], "900 K": [0.01, 0.1, 1.0, 9.6]}, "conductivity_over_relaxation_time_by_axis_1e18_per_ohm_m_s": {"a": {"300 K": [0.014, 0.14, 1.4, 13], "600 K": [0.013, 0.13, 1.3, 12], "900 K": [0.012, 0.12, 1.2, 12]}, "c": {"300 K": [0.01, 0.1, 0.97, 6.8], "600 K": [0.0075, 0.074, 0.73, 6.0], "900 K": [0.0061, 0.061, 0.6, 5.3]}}, "fermi_level_above_the_conduction_band_bottom_eV": {"300 K": [-0.13, -0.07, 0.0, 0.1], "600 K": [-0.31, -0.2, -0.07, 0.08], "900 K": [-0.52, -0.34, -0.16, 0.04]}, "conductivity_mass_in_electron_masses": {"300 K": [2.2, 2.2, 2.3, 2.6], "600 K": [2.5, 2.5, 2.6, 2.8], "900 K": [2.8, 2.8, 2.8, 2.9]}, "seebeck_mass_in_electron_masses": {"300 K": [3.2, 3.2, 3.2, 3.3], "600 K": [3.2, 3.2, 3.2, 3.2], "900 K": [3.2, 3.2, 3.2, 3.1]}, "highest_power_factor_over_relaxation_time_1e10_W_per_m_K2_s": {"300 K": 10, "600 K": 25, "900 K": 37}, "doping_at_that_power_factor_per_cm3": {"300 K": 5e+20, "600 K": 1e+21, "900 K": 1e+21}, "seebeck_coefficient_at_that_power_factor_microvolt_per_K": {"300 K": -139, "600 K": -156, "900 K": -197}, "gap_of_these_bands_eV": 7.34}, "ground_state": {"method": "r²SCAN", "program": "dft", "energy_above_hull_meV_per_atom": 0, "magnetic_order": "none"}, "notes_on_the_results": {"notes": ["The bands have a gap of 7.34 eV, against a gap of 7.35 eV without spin–orbit coupling.", "Within 0.3 eV of their bottom, the conduction bands have minima at A (one valley, shared by 2 bands). Valleys with a barrier of under 15 meV between them count as one. Where two bands cross, the interpolation can make the crossing look like a valley.", "The sums count the calculated bands' states within 1.2 eV of the band edges, with BoltzTraP2's limit on the Fermi function's argument (fd._FD_XMAX) set to 60. For the second set, our script finds the mean squared velocity at each energy in bins of 0.005 meV, on up to eight randomly shifted k-meshes.", "BoltzTraP2 interpolated the bands from 201 k-points that symmetry leaves distinct, and misses further points near the edges by about 2 meV. The crystal's lattice planes lie up to 8.4 Å apart, so each k-point near a band edge was put on a line of 20 across the zone, at right angles to those planes. As a check, the sums were repeated with lines of half as many, and with a Fourier series that is smoother from one line to the next, each time with other random shifts. That changes the given tables of Seebeck coefficients and conductivities by 2% or less, with a coefficient's size taken as at least 86 μV/K and at most 500.", "The highest power factor is sought among the dopings of 10¹⁷ to 10²¹ per cm³ that give the coefficient the carriers' own sign, and leave the Fermi level within 0.5 eV of the gap. At 600 and 900 K it is still rising at one of those limits."]}, "run_times": {"this_property": ["r²SCAN+SOC single point with band energies, 2 runs (15 atoms, 81 k-points): 13 s (bands at 44 k-points) and 13 s (bands at 53 k-points) on 16 vCPUs (AMD EPYC).", "r²SCAN+SOC single point with band energies (15 atoms, 81 k-points, bands at 150 k-points): 2.2 min on 4 vCPUs (Intel Xeon).", "BoltzTraP2, band interpolation and Boltzmann transport, 3 runs (15 atoms, 28 bands): from 84 s (106 irreducible k-points) to 1.7 min (201 irreducible k-points) on 4 vCPUs (AMD EPYC), summing to 4.5 min.", "BoltzTraP2, band interpolation and search for valleys (15 atoms, 28 bands, 57 irreducible k-points): 3 s on 4 vCPUs (Intel Xeon).", "Together these used 34 vCPU-minutes."]}}